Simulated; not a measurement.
{"formula": "LaVON", "space_group": "P4/nmm", "property": "magnetic ground state among collinear orders", "method": {"name": "r²SCAN", "program": "dft", "known_error": "On metals of V to Ni other than oxides and halides in our tests, it told rightly whether a magnet has a net moment or is an antiferromagnet in 82 of 96, made strong magnets' net moments 14% too large on average, and gave moments to 13 of 22 that have no magnetic order. Its competing phases and elements may have used any of our builds. Put on one zero, their energies agreed within 0.13 meV per atom in nine of ten, but about one magnetic run in fifty ended in another state."}, "caution": "Some of these results are doubtful; see the notes after them.", "values": {"magnetic_order": "none", "kind_of_order_is_decided_in_this_method": true, "net_moment_μB_per_formula_unit": 0.0}, "structure": {"origin_choice": 2, "cell": {"a": 3.916, "c": 8.622}, "sites": [["La", "2c", 0.25, 0.25, 0.3501], ["V", "2a", 0.75, 0.25, 0], ["O", "2b", 0.75, 0.25, 0.5], ["N", "2c", 0.25, 0.25, 1.0449]], "relaxed_in": "r²SCAN", "starting_structure": "a calculated one from the Open Quantum Materials Database"}, "ground_state": {"method": "r²SCAN", "program": "dft", "energy_above_hull_meV_per_atom": 214}, "notes_on_the_results": {"notes": ["The crystal's relaxation moved far from the starting structure.", "No lower state came from starting with parallel or opposed spins."]}}